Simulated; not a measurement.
{"formula": "TiAuAl", "space_group": "P6_3/mmc", "property": "magnetic moments under pressure", "method": {"name": "r²SCAN, from cells of slightly less and more volume with the shape and atoms relaxed, at 0 K", "program": "dft", "known_error": "In our tests of r²SCAN on three strongly magnetic metals, the net moment's fall with pressure was within 12% of the measured one in two of them, but three times too small in YFe₂, and in 29 crystals whose d ln m/d ln V was 1 or more, another meta-GGA found no magnetic order in half, and typically differed by a factor of two in the rest."}, "notes": ["The values leave out spin–orbit coupling.", "The remaining notes are on the crystal's structure and ground state.", "r²SCAN can give a metal moments that are too large, or that the real one lacks, and can choose the wrong order."], "caution": "The crystal's structure or ground state is in some doubt; see the notes after the results.", "structure": {"cell": {"a": 4.406, "c": 5.844}, "sites": [["Ti", "2a", 0, 0, 0], ["Au", "2c", "1/3", "2/3", 0.25], ["Al", "2d", "1/3", "2/3", 0.75]], "relaxed_in": "r²SCAN", "starting_structure": "a calculated one from the Materials Project"}, "values": {"log_moment_slope_with_log_volume": 2.23, "hydrostatic_bulk_modulus_GPa": 134}, "ground_state": {"method": "r²SCAN", "program": "dft", "energy_above_hull_meV_per_atom": 0, "magnetic_order": "antiferromagnetic"}, "notes_on_the_results": {"notes": ["With 2% less and more volume (steps of 0.02 in ln V), and the shape and atoms relaxed, in the same magnetic order, the pressure changes by +2.81 and −2.54 GPa, which is a bulk modulus of 134 GPa. Each 1% of volume changes a by 0.26% and c by 0.48%.", "The integral of the spin density's size, which is 0.37 μB per atom, changes by −4.17% when squeezed and by +4.73% when stretched, so d ln m/d ln V is 2.23.", "The remaining notes are on the crystal's structure and ground state.", "A non-collinear magnetic order, of which none was calculated, is likely to be lower."]}, "run_times": {"this_property": ["r²SCAN relaxation in a fixed cell, 6 runs (12 atoms, 480 k-points, spin-polarised): from 20 s (1 step) to 27 s (3 steps) on 16 vCPUs, summing to 2.3 min."]}}